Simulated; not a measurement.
{"material": "amorphous Lu₀.₇Zr₀.₃O₁.₆₅ on 4H-SiC", "family": "amorphous insulators on GaN and silicon carbide", "design": {"channel": "4H-SiC", "host": "Lu", "guest": "Zr", "share": 0.3, "nitrogen": 0}, "what": "one periodic stack of amorphous Lu₀.₇Zr₀.₃O₁.₆₅ and 4H-SiC(0001), with two interfaces", "formula": "Lu24Zr10C120H24O68Si120", "method": "Quenched from the melt with the learned potential PET-MAD, and partly relaxed in r²SCAN with the channel's inner planes held. The barriers use this stack's line-up, HSE06 edges for the channel, and dielectric-dependent PBE0 edges for the vibrating glass. The channel is two mirrored halves, whose backs are capped with hydrogen and face each other across a gap.", "check_against_measurements": {"summary": "Barriers for holes were compared with 18 photoemission values from three groups, mostly of simple oxides on GaN. A change of insulator within one group's values was 0.63 eV off, against 1.03 eV for predicting no change, but among the metal oxides alone it was hardly better than predicting no change. Barriers for electrons failed the same check (1.6 eV off, no better than no change), and oxynitrides, the interface's own dipole and the other properties are unchecked.", "properties": {"barrier for holes": {"bar": "missed, with an error in a change of 0.63 eV, where 0.5 was allowed and predicting no change gives 1.03", "least_change_taken_as_resolved": "0.65 eV"}}, "failed": {"barrier for electrons": "an error in a change of 1.63 eV, against a bar of 0.50 and 1.60 for predicting no change"}}, "known_limit": "Against 12 measured cases on GaN and SiC, ten of this method's conduction edges were within about 0.8 eV, as often high as low. MgO's was about 3 eV too low, and that of an oxide of Al and Ti 1.5 eV too high. So a change in the barrier for electrons between insulators was no better than predicting none.", "caveats": ["By our own rule, a cell is partly crystallised if its cations' strongest Bragg peak is over half a perfect crystal's. Glassy ones have 0.15 to 0.4 of it, and some lie between.", "The hybrid's gaps of these glasses can miss those of real films by about 2 eV either way. Silica's is 9.9 eV against a measured 8.9 (Afanas'ev and Stesmans, 2000), and MgO's barriers on GaN are 2.3 eV for holes and 0.1 for electrons, against a measured 1.2 and 2.8 (Supardan and colleagues, 2019)."], "quench_ps": 13.8, "partly_crystallised": false, "strongest_bragg_peak_of_the_cations": 0.294, "barriers_ev": {"electrons": 0.414, "holes": 2.272}, "r2scan_gap_at_one_k_point_ev": 2.842, "largest_force_left_ev_angstrom": 0.164, "structure_from_learned_potential": {"lattice_angstrom": [[9.228, 5.328, 0.0], [-9.228, 5.328, 0.0], [0.0, 0.0, 44.427]], "sites_fractional": [["Si", 0.0045, 0.502, 0.6176], ["Si", 0.1627, 0.8301, 0.6178], ["Si", 0.0038, 0.0007, 0.6176], ["Si", 0.165, 0.3322, 0.6162], ["Si", 0.3361, 0.6765, 0.6154], ["Si", 0.3344, 0.1671, 0.6183], ["Si", 0.4944, 0.4994, 0.6174], ["Si", 0.667, 0.8357, 0.6176], ["Si", 0.5045, 0.0078, 0.6159], ["Si", 0.6689, 0.3407, 0.6156], ["Si", 0.8332, 0.6686, 0.6177], ["Si", 0.8343, 0.1715, 0.6166], ["C", 0.1667, 0.6686, 0.6023], ["C", 0.3324, 0.999, 0.6036], ["C", 0.1684, 0.1675, 0.6028], ["C", 0.3309, 0.5032, 0.603], ["C", 0.5046, 0.84, 0.6023], ["C", 0.4989, 0.3352, 0.6031], ["C", 0.6651, 0.6674, 0.6037], ["C", 0.8352, 0.0025, 0.6041], ["C", 0.6694, 0.1728, 0.602], ["C", 0.8379, 0.5048, 0.603], ["C", 0.9991, 0.8338, 0.603], ["C", 0.0003, 0.3349, 0.6024], ["Si", 0.1663, 0.6669, 0.5601], ["Si", 0.3327, 0.9995, 0.5607], ["Si", 0.167, 0.1665, 0.5604], ["Si", 0.3327, 0.5004, 0.5603], ["Si", 0.501, 0.8345, 0.5599], ["Si", 0.4994, 0.3335, 0.5604], ["Si", 0.6665, 0.6668, 0.5607], ["Si", 0.8337, 0.0003, 0.5607], ["Si", 0.6672, 0.1677, 0.5598], ["Si", 0.8345, 0.5012, 0.5604], ["Si", 0.9998, 0.8333, 0.5605], ["Si", 0.9999, 0.3336, 0.5601], ["C", 0.1667, 0.5, 0.5461], ["C", 0.3333, 0.8333, 0.5461], ["C", 0.1667, 1.0, 0.5461], ["C", 0.3333, 0.3333, 0.5461], ["C", 0.5, 0.6667, 0.5461], ["C", 0.5, 0.1667, 0.5461], ["C", 0.6667, 0.5, 0.5461], ["C", 0.8333, 0.8333, 0.5461], ["C", 0.6667, 1.0, 0.5461], ["C", 0.8333, 0.3333, 0.5461], ["C", 0.0, 0.6667, 0.5461], ["C", 0.0, 0.1667, 0.5461], ["Si", 0.1667, 0.5, 0.5035], ["Si", 0.3333, 0.8333, 0.5035], ["Si", 0.1667, 1.0, 0.5035], ["Si", 0.3333, 0.3333, 0.5035], ["Si", 0.5, 0.6667, 0.5035], ["Si", 0.5, 0.1667, 0.5035], ["Si", 0.6667, 0.5, 0.5035], ["Si", 0.8333, 0.8333, 0.5035], ["Si", 0.6667, 1.0, 0.5035], ["Si", 0.8333, 0.3333, 0.5035], ["Si", 0.0, 0.6667, 0.5035], ["Si", 0.0, 0.1667, 0.5035], ["C", 0.1667, 0.6667, 0.4893], ["C", 0.3333, 0.0, 0.4893], ["C", 0.1667, 0.1667, 0.4893], ["C", 0.3333, 0.5, 0.4893], ["C", 0.5, 0.8333, 0.4893], ["C", 0.5, 0.3333, 0.4893], ["C", 0.6667, 0.6667, 0.4893], ["C", 0.8333, 0.0, 0.4893], ["C", 0.6667, 0.1667, 0.4893], ["C", 0.8333, 0.5, 0.4893], ["C", 0.0, 0.8333, 0.4893], ["C", 0.0, 0.3333, 0.4893], ["Si", 0.1667, 0.6667, 0.4468], ["Si", 0.3333, 0.0, 0.4468], ["Si", 0.1667, 0.1667, 0.4468], ["Si", 0.3333, 0.5, 0.4468], ["Si", 0.5, 0.8333, 0.4468], ["Si", 0.5, 0.3333, 0.4468], ["Si", 0.6667, 0.6667, 0.4468], ["Si", 0.8333, 0.0, 0.4468], ["Si", 0.6667, 0.1667, 0.4468], ["Si", 0.8333, 0.5, 0.4468], ["Si", 0.0, 0.8333, 0.4468], ["Si", 0.0, 0.3333, 0.4468], ["C", 1.0, 0.5, 0.4328], ["C", 0.1667, 0.8333, 0.4328], ["C", 0.0, 0.0, 0.4328], ["C", 0.1667, 0.3333, 0.4328], ["C", 0.3333, 0.6667, 0.4328], ["C", 0.3333, 0.1667, 0.4328], ["C", 0.5, 0.5, 0.4328], ["C", 0.6667, 0.8333, 0.4328], ["C", 0.5, 1.0, 0.4328], ["C", 0.6667, 0.3333, 0.4328], ["C", 0.8333, 0.6667, 0.4328], ["C", 0.8333, 0.1667, 0.4328], ["Si", 1.0, 0.5, 0.3901], ["Si", 0.1667, 0.8333, 0.3901], ["Si", 0.0, 0.0, 0.3901], ["Si", 0.1667, 0.3333, 0.3901], ["Si", 0.3333, 0.6667, 0.3901], ["Si", 0.3333, 0.1667, 0.3901], ["Si", 0.5, 0.5, 0.3901], ["Si", 0.6667, 0.8333, 0.3901], ["Si", 0.5, 1.0, 0.3901], ["Si", 0.6667, 0.3333, 0.3901], ["Si", 0.8333, 0.6667, 0.3901], ["Si", 0.8333, 0.1667, 0.3901], ["C", 0.1667, 0.6667, 0.3759], ["C", 0.3333, 0.0, 0.3759], ["C", 0.1667, 0.1667, 0.3759], ["C", 0.3333, 0.5, 0.3759], ["C", 0.5, 0.8333, 0.3759], ["C", 0.5, 0.3333, 0.3759], ["C", 0.6667, 0.6667, 0.3759], ["C", 0.8333, 0.0, 0.3759], ["C", 0.6667, 0.1667, 0.3759], ["C", 0.8333, 0.5, 0.3759], ["C", 0.0, 0.8333, 0.3759], ["C", 0.0, 0.3333, 0.3759], ["H", 0.1667, 0.6667, 0.3519], ["H", 0.3333, 0.0, 0.3519], ["H", 0.1667, 0.1667, 0.3519], ["H", 0.3333, 0.5, 0.3519], ["H", 0.5, 0.8333, 0.3519], ["H", 0.5, 0.3333, 0.3519], ["H", 0.6667, 0.6667, 0.3519], ["H", 0.8333, 0.0, 0.3519], ["H", 0.6667, 0.1667, 0.3519], ["H", 0.8333, 0.5, 0.3519], ["H", 0.0, 0.8333, 0.3519], ["H", 0.0, 0.3333, 0.3519], ["Si", 0.999, 0.5007, 0.0021], ["Si", 0.1697, 0.8426, 0.0008], ["Si", 0.0019, 0.0012, 0.9996], ["Si", 0.1668, 0.3377, 0.999], ["Si", 0.3328, 0.6685, 0.0008], ["Si", 0.3334, 0.1698, 0.0007], ["Si", 0.4968, 0.4999, 0.9972], ["Si", 0.6686, 0.8351, 0.9995], ["Si", 0.5005, 0.0089, 0.0002], ["Si", 0.6741, 0.3378, 0.0008], ["Si", 0.837, 0.6698, 0.9985], ["Si", 0.8347, 0.1648, 0.9987], ["C", 0.1675, 0.6714, 0.0141], ["C", 0.3348, 0.0055, 0.0152], ["C", 0.1666, 0.17, 0.0136], ["C", 0.3339, 0.5021, 0.0139], ["C", 0.5014, 0.8377, 0.0133], ["C", 0.5027, 0.3363, 0.013], ["C", 0.6661, 0.6665, 0.0122], ["C", 0.8348, 0.0003, 0.0136], ["C", 0.671, 0.1693, 0.0141], ["C", 0.8349, 0.5045, 0.0152], ["C", 0.0008, 0.8363, 0.0145], ["C", 0.9991, 0.3324, 0.0141], ["Si", 0.1668, 0.6677, 0.0568], ["Si", 0.3336, 0.001, 0.0571], ["Si", 0.1664, 0.1672, 0.0564], ["Si", 0.3337, 0.5002, 0.0564], ["Si", 0.5004, 0.8341, 0.0563], ["Si", 0.5006, 0.3342, 0.0561], ["Si", 0.6663, 0.6662, 0.0557], ["Si", 0.8336, 0.0, 0.0564], ["Si", 0.6678, 0.1671, 0.0566], ["Si", 0.8333, 0.501, 0.057], ["Si", 0.9998, 0.8337, 0.0567], ["Si", 0.9996, 0.3325, 0.0566], ["C", 0.1667, 0.5, 0.0707], ["C", 0.3333, 0.8333, 0.0707], ["C", 0.1667, 1.0, 0.0707], ["C", 0.3333, 0.3333, 0.0707], ["C", 0.5, 0.6667, 0.0707], ["C", 0.5, 0.1667, 0.0707], ["C", 0.6667, 0.5, 0.0707], ["C", 0.8333, 0.8333, 0.0707], ["C", 0.6667, 1.0, 0.0707], ["C", 0.8333, 0.3333, 0.0707], ["C", 0.0, 0.6667, 0.0707], ["C", 0.0, 0.1667, 0.0707], ["Si", 0.1667, 0.5, 0.1133], ["Si", 0.3333, 0.8333, 0.1133], ["Si", 0.1667, 1.0, 0.1133], ["Si", 0.3333, 0.3333, 0.1133], ["Si", 0.5, 0.6667, 0.1133], ["Si", 0.5, 0.1667, 0.1133], ["Si", 0.6667, 0.5, 0.1133], ["Si", 0.8333, 0.8333, 0.1133], ["Si", 0.6667, 1.0, 0.1133], ["Si", 0.8333, 0.3333, 0.1133], ["Si", 0.0, 0.6667, 0.1133], ["Si", 0.0, 0.1667, 0.1133], ["C", 0.1667, 0.6667, 0.1275], ["C", 0.3333, 0.0, 0.1275], ["C", 0.1667, 0.1667, 0.1275], ["C", 0.3333, 0.5, 0.1275], ["C", 0.5, 0.8333, 0.1275], ["C", 0.5, 0.3333, 0.1275], ["C", 0.6667, 0.6667, 0.1275], ["C", 0.8333, 0.0, 0.1275], ["C", 0.6667, 0.1667, 0.1275], ["C", 0.8333, 0.5, 0.1275], ["C", 0.0, 0.8333, 0.1275], ["C", 0.0, 0.3333, 0.1275], ["Si", 0.1667, 0.6667, 0.17], ["Si", 0.3333, 0.0, 0.17], ["Si", 0.1667, 0.1667, 0.17], ["Si", 0.3333, 0.5, 0.17], ["Si", 0.5, 0.8333, 0.17], ["Si", 0.5, 0.3333, 0.17], ["Si", 0.6667, 0.6667, 0.17], ["Si", 0.8333, 0.0, 0.17], ["Si", 0.6667, 0.1667, 0.17], ["Si", 0.8333, 0.5, 0.17], ["Si", 0.0, 0.8333, 0.17], ["Si", 0.0, 0.3333, 0.17], ["C", 1.0, 0.5, 0.1841], ["C", 0.1667, 0.8333, 0.1841], ["C", 0.0, 0.0, 0.1841], ["C", 0.1667, 0.3333, 0.1841], ["C", 0.3333, 0.6667, 0.1841], ["C", 0.3333, 0.1667, 0.1841], ["C", 0.5, 0.5, 0.1841], ["C", 0.6667, 0.8333, 0.1841], ["C", 0.5, 1.0, 0.1841], ["C", 0.6667, 0.3333, 0.1841], ["C", 0.8333, 0.6667, 0.1841], ["C", 0.8333, 0.1667, 0.1841], ["Si", 1.0, 0.5, 0.2267], ["Si", 0.1667, 0.8333, 0.2267], ["Si", 0.0, 0.0, 0.2267], ["Si", 0.1667, 0.3333, 0.2267], ["Si", 0.3333, 0.6667, 0.2267], ["Si", 0.3333, 0.1667, 0.2267], ["Si", 0.5, 0.5, 0.2267], ["Si", 0.6667, 0.8333, 0.2267], ["Si", 0.5, 1.0, 0.2267], ["Si", 0.6667, 0.3333, 0.2267], ["Si", 0.8333, 0.6667, 0.2267], ["Si", 0.8333, 0.1667, 0.2267], ["C", 0.1667, 0.6667, 0.2409], ["C", 0.3333, 0.0, 0.2409], ["C", 0.1667, 0.1667, 0.2409], ["C", 0.3333, 0.5, 0.2409], ["C", 0.5, 0.8333, 0.2409], ["C", 0.5, 0.3333, 0.2409], ["C", 0.6667, 0.6667, 0.2409], ["C", 0.8333, 0.0, 0.2409], ["C", 0.6667, 0.1667, 0.2409], ["C", 0.8333, 0.5, 0.2409], ["C", 0.0, 0.8333, 0.2409], ["C", 0.0, 0.3333, 0.2409], ["H", 0.1667, 0.6667, 0.265], ["H", 0.3333, 0.0, 0.265], ["H", 0.1667, 0.1667, 0.265], ["H", 0.3333, 0.5, 0.265], ["H", 0.5, 0.8333, 0.265], ["H", 0.5, 0.3333, 0.265], ["H", 0.6667, 0.6667, 0.265], ["H", 0.8333, 0.0, 0.265], ["H", 0.6667, 0.1667, 0.265], ["H", 0.8333, 0.5, 0.265], ["H", 0.0, 0.8333, 0.265], ["H", 0.0, 0.3333, 0.265], ["O", 0.1252, 0.4188, 0.8491], ["Zr", 0.699, 0.3872, 0.8173], ["Zr", 0.0933, 0.2472, 0.8741], ["O", 0.2772, 0.3649, 0.8985], ["Lu", 0.6377, 0.6421, 0.6815], ["Lu", 0.2954, 0.9075, 0.8743], ["O", 0.6719, 0.8445, 0.962], ["Lu", 0.6576, 0.1205, 0.7485], ["O", 0.1738, 0.8622, 0.964], ["O", 0.7957, 0.8618, 0.7689], ["O", 0.7157, 0.5155, 0.7795], ["Lu", 0.9526, 0.6097, 0.6874], ["O", 0.9003, 0.2443, 0.8905], ["O", 0.6536, 0.2473, 0.9063], ["O", 0.5473, 0.2192, 0.8435], ["O", 0.8353, 0.1797, 0.6541], ["O", 0.247, 0.9718, 0.8347], ["O", 0.0448, 0.0737, 0.9042], ["O", 0.169, 0.101, 0.7731], ["O", 0.6769, 0.3477, 0.6524], ["Lu", 0.9938, 0.1535, 0.6813], ["O", 0.328, 0.1683, 0.9634], ["O", 0.6623, 0.9803, 0.9027], ["Zr", 0.752, 0.6043, 0.8793], ["O", 0.7377, 0.5605, 0.7123], ["O", 0.1539, 0.3246, 0.6533], ["O", 0.3454, 0.7026, 0.6521], ["O", 0.1685, 0.3516, 0.9624], ["O", 0.8266, 0.6651, 0.6549], ["Lu", 0.8574, 0.3296, 0.9337], ["O", 0.2696, 0.8608, 0.7816], ["O", 0.5154, 0.9622, 0.8529], ["Lu", 0.428, 0.3102, 0.8679], ["O", 0.9877, 0.8322, 0.7984], ["O", 0.8552, 0.6757, 0.9622], ["O", 0.1415, 0.8148, 0.6546], ["O", 0.4124, 0.6973, 0.905], ["O", 0.1637, 0.3675, 0.7721], ["Lu", 0.1001, 0.7228, 0.8118], ["Zr", 0.5051, 0.8628, 0.6835], ["Zr", 0.6884, 0.1585, 0.8728], ["O", 0.6803, 0.0341, 0.7052], ["O", 0.8587, 0.2027, 0.7709], ["Zr", 0.6874, 0.2172, 0.682], ["O", 0.0202, 0.5059, 0.6544], ["O", 0.6576, 0.831, 0.6551], ["O", 0.1804, 0.7045, 0.8545], ["O", 0.4613, 0.6745, 0.7027], ["O", 0.4942, 0.0196, 0.9638], ["O", 0.5889, 0.2383, 0.7807], ["Lu", 0.241, 0.5184, 0.6816], ["O", 0.4313, 0.3904, 0.7368], ["O", 0.8261, 0.3167, 0.8377], ["Lu", 0.5187, 0.3174, 0.9368], ["O", 0.1299, 0.8524, 0.9067], ["O", 0.3671, 0.9138, 0.7053], ["Lu", 0.5037, 0.8586, 0.9403], ["O", 0.2324, 0.2291, 0.8454], ["Lu", 0.444, 0.0293, 0.8081], ["Lu", 0.2133, 0.9899, 0.6846], ["O", 0.1307, 0.5855, 0.7132], ["Lu", 0.7624, 0.9903, 0.7995], ["Zr", 0.6177, 0.4011, 0.7409], ["Lu", 0.5753, 0.8014, 0.8714], ["Lu", 0.7616, 0.7009, 0.8048], ["O", 0.0268, 0.529, 0.7846], ["Lu", 0.0001, 0.9107, 0.751], ["O", 0.5593, 0.2139, 0.7174], ["O", 0.8756, 0.5986, 0.8391], ["Lu", 0.8418, 0.9733, 0.9279], ["O", 0.6775, 0.8095, 0.8295], ["O", 0.0667, 0.8008, 0.7201], ["O", 0.7569, 0.784, 0.8928], ["O", 0.3337, 0.6699, 0.9635], ["O", 0.6907, 0.3417, 0.964], ["O", 0.838, 0.3578, 0.7125], ["O", 0.4781, 0.4827, 0.9604], ["Zr", 0.2215, 0.2659, 0.7438], ["O", 0.5277, 0.0256, 0.653], ["Zr", 0.2777, 0.5036, 0.9299], ["Lu", 0.0106, 0.5083, 0.8701], ["O", 0.8741, 0.5434, 0.9026], ["Lu", 0.0109, 0.4077, 0.7437], ["Zr", 0.1786, 0.0301, 0.9312], ["Lu", 0.0251, 0.6739, 0.9382], ["O", 0.4788, 0.497, 0.654], ["O", 0.8371, 0.1557, 0.9611], ["O", 0.102, 0.5059, 0.9139], ["O", 0.0064, 0.0007, 0.9622], ["O", 0.9548, 0.1202, 0.8289], ["O", 0.9926, 0.4965, 0.9657], ["Lu", 0.1127, 0.0497, 0.8181], ["O", 0.5744, 0.4644, 0.8997], ["O", 0.0153, 0.0033, 0.6546], ["O", 0.6089, 0.4966, 0.8402], ["O", 0.3317, 0.1558, 0.6545], ["Lu", 0.2379, 0.7768, 0.7384], ["O", 0.3552, 0.1353, 0.9025], ["Lu", 0.0163, 0.3359, 0.8084], ["O", 0.1009, 0.0774, 0.7151], ["O", 0.1185, 0.3295, 0.7127], ["O", 0.5698, 0.9671, 0.782]]}, "structure_after_r2scan": {"lattice_angstrom": [[9.228, 5.328, 0.0], [-9.228, 5.328, 0.0], [0.0, 0.0, 44.427]], "sites_fractional": [["Si", 0.0049, 0.5001, 0.6172], ["Si", 0.1636, 0.8284, 0.6176], ["Si", 0.0022, 0.9997, 0.6173], ["Si", 0.1622, 0.3286, 0.617], ["Si", 0.3355, 0.6731, 0.6164], ["Si", 0.3332, 0.1643, 0.6185], ["Si", 0.4927, 0.4955, 0.6174], ["Si", 0.6687, 0.8332, 0.6172], ["Si", 0.5034, 0.0044, 0.6164], ["Si", 0.6679, 0.3384, 0.6152], ["Si", 0.8344, 0.6659, 0.6177], ["Si", 0.8336, 0.1704, 0.6153], ["C", 0.1679, 0.6673, 0.6024], ["C", 0.3326, 0.9974, 0.6037], ["C", 0.1677, 0.1657, 0.6031], ["C", 0.3294, 0.5003, 0.6035], ["C", 0.5042, 0.8368, 0.6028], ["C", 0.4976, 0.3325, 0.603], ["C", 0.6653, 0.6642, 0.6039], ["C", 0.8346, 0.0009, 0.6037], ["C", 0.6672, 0.17, 0.6019], ["C", 0.8375, 0.5025, 0.6028], ["C", 0.9992, 0.8329, 0.6032], ["C", 0.0004, 0.3333, 0.602], ["Si", 0.1667, 0.6668, 0.5602], ["Si", 0.3329, 0.9993, 0.5607], ["Si", 0.167, 0.1664, 0.5605], ["Si", 0.3321, 0.4998, 0.5606], ["Si", 0.5007, 0.8339, 0.5602], ["Si", 0.4989, 0.3329, 0.5604], ["Si", 0.6664, 0.666, 0.5607], ["Si", 0.8337, 0.9999, 0.5605], ["Si", 0.6666, 0.1672, 0.5598], ["Si", 0.8346, 0.5008, 0.5603], ["Si", 0.9998, 0.8331, 0.5605], ["Si", 0.0002, 0.3336, 0.56], ["C", 0.1667, 0.5, 0.5461], ["C", 0.3333, 0.8333, 0.5461], ["C", 0.1667, 1.0, 0.5461], ["C", 0.3333, 0.3333, 0.5461], ["C", 0.5, 0.6667, 0.5461], ["C", 0.5, 0.1667, 0.5461], ["C", 0.6667, 0.5, 0.5461], ["C", 0.8333, 0.8333, 0.5461], ["C", 0.6667, 1.0, 0.5461], ["C", 0.8333, 0.3333, 0.5461], ["C", 0.0, 0.6667, 0.5461], ["C", 0.0, 0.1667, 0.5461], ["Si", 0.1667, 0.5, 0.5035], ["Si", 0.3333, 0.8333, 0.5035], ["Si", 0.1667, 1.0, 0.5035], ["Si", 0.3333, 0.3333, 0.5035], ["Si", 0.5, 0.6667, 0.5035], ["Si", 0.5, 0.1667, 0.5035], ["Si", 0.6667, 0.5, 0.5035], ["Si", 0.8333, 0.8333, 0.5035], ["Si", 0.6667, 1.0, 0.5035], ["Si", 0.8333, 0.3333, 0.5035], ["Si", 0.0, 0.6667, 0.5035], ["Si", 0.0, 0.1667, 0.5035], ["C", 0.1667, 0.6667, 0.4893], ["C", 0.3333, 0.0, 0.4893], ["C", 0.1667, 0.1667, 0.4893], ["C", 0.3333, 0.5, 0.4893], ["C", 0.5, 0.8333, 0.4893], ["C", 0.5, 0.3333, 0.4893], ["C", 0.6667, 0.6667, 0.4893], ["C", 0.8333, 0.0, 0.4893], ["C", 0.6667, 0.1667, 0.4893], ["C", 0.8333, 0.5, 0.4893], ["C", 0.0, 0.8333, 0.4893], ["C", 0.0, 0.3333, 0.4893], ["Si", 0.1667, 0.6667, 0.4468], ["Si", 0.3333, 0.0, 0.4468], ["Si", 0.1667, 0.1667, 0.4468], ["Si", 0.3333, 0.5, 0.4468], ["Si", 0.5, 0.8333, 0.4468], ["Si", 0.5, 0.3333, 0.4468], ["Si", 0.6667, 0.6667, 0.4468], ["Si", 0.8333, 0.0, 0.4468], ["Si", 0.6667, 0.1667, 0.4468], ["Si", 0.8333, 0.5, 0.4468], ["Si", 0.0, 0.8333, 0.4468], ["Si", 0.0, 0.3333, 0.4468], ["C", 1.0, 0.5, 0.4328], ["C", 0.1667, 0.8333, 0.4328], ["C", 0.0, 0.0, 0.4328], ["C", 0.1667, 0.3333, 0.4328], ["C", 0.3333, 0.6667, 0.4328], ["C", 0.3333, 0.1667, 0.4328], ["C", 0.5, 0.5, 0.4328], ["C", 0.6667, 0.8333, 0.4328], ["C", 0.5, 1.0, 0.4328], ["C", 0.6667, 0.3333, 0.4328], ["C", 0.8333, 0.6667, 0.4328], ["C", 0.8333, 0.1667, 0.4328], ["Si", 1.0, 0.5, 0.3901], ["Si", 0.1667, 0.8333, 0.3901], ["Si", 0.0, 0.0, 0.3901], ["Si", 0.1667, 0.3333, 0.3901], ["Si", 0.3333, 0.6667, 0.3901], ["Si", 0.3333, 0.1667, 0.3901], ["Si", 0.5, 0.5, 0.3901], ["Si", 0.6667, 0.8333, 0.3901], ["Si", 0.5, 1.0, 0.3901], ["Si", 0.6667, 0.3333, 0.3901], ["Si", 0.8333, 0.6667, 0.3901], ["Si", 0.8333, 0.1667, 0.3901], ["C", 0.1667, 0.6667, 0.3759], ["C", 0.3333, 0.0, 0.3759], ["C", 0.1667, 0.1667, 0.3759], ["C", 0.3333, 0.5, 0.3759], ["C", 0.5, 0.8333, 0.3759], ["C", 0.5, 0.3333, 0.3759], ["C", 0.6667, 0.6667, 0.3759], ["C", 0.8333, 0.0, 0.3759], ["C", 0.6667, 0.1667, 0.3759], ["C", 0.8333, 0.5, 0.3759], ["C", 0.0, 0.8333, 0.3759], ["C", 0.0, 0.3333, 0.3759], ["H", 0.1667, 0.6667, 0.3519], ["H", 0.3333, 0.0, 0.3519], ["H", 0.1667, 0.1667, 0.3519], ["H", 0.3333, 0.5, 0.3519], ["H", 0.5, 0.8333, 0.3519], ["H", 0.5, 0.3333, 0.3519], ["H", 0.6667, 0.6667, 0.3519], ["H", 0.8333, 0.0, 0.3519], ["H", 0.6667, 0.1667, 0.3519], ["H", 0.8333, 0.5, 0.3519], ["H", 0.0, 0.8333, 0.3519], ["H", 0.0, 0.3333, 0.3519], ["Si", 0.9991, 0.4983, 0.001], ["Si", 0.1672, 0.8373, 0.001], ["Si", 0.0002, 0.9979, 0.9999], ["Si", 0.1643, 0.3325, 0.0], ["Si", 0.3314, 0.6637, 0.0008], ["Si", 0.3302, 0.1647, 0.0005], ["Si", 0.4945, 0.495, 0.9974], ["Si", 0.6672, 0.8329, 0.9993], ["Si", 0.4983, 0.0034, 0.9995], ["Si", 0.6728, 0.3343, 0.0002], ["Si", 0.8314, 0.6667, 0.9995], ["Si", 0.8333, 0.1629, 0.9997], ["C", 0.1664, 0.6676, 0.0138], ["C", 0.333, 0.0012, 0.0148], ["C", 0.1651, 0.1662, 0.014], ["C", 0.3323, 0.4981, 0.0142], ["C", 0.4996, 0.834, 0.0131], ["C", 0.5011, 0.3322, 0.0126], ["C", 0.6623, 0.6636, 0.0125], ["C", 0.8335, 0.9978, 0.0138], ["C", 0.668, 0.1657, 0.0139], ["C", 0.8342, 0.5015, 0.0146], ["C", 0.9986, 0.8325, 0.0146], ["C", 0.9977, 0.331, 0.0142], ["Si", 0.1665, 0.6669, 0.0567], ["Si", 0.3333, 0.0003, 0.0569], ["Si", 0.1662, 0.1664, 0.0566], ["Si", 0.3336, 0.4996, 0.0565], ["Si", 0.5001, 0.8335, 0.0562], ["Si", 0.5003, 0.3334, 0.056], ["Si", 0.6653, 0.6657, 0.0559], ["Si", 0.8334, 0.9995, 0.0565], ["Si", 0.667, 0.1664, 0.0565], ["Si", 0.8334, 0.5003, 0.0567], ["Si", 0.9995, 0.8332, 0.0567], ["Si", 0.9992, 0.3326, 0.0567], ["C", 0.1667, 0.5, 0.0707], ["C", 0.3333, 0.8333, 0.0707], ["C", 0.1667, 1.0, 0.0707], ["C", 0.3333, 0.3333, 0.0707], ["C", 0.5, 0.6667, 0.0707], ["C", 0.5, 0.1667, 0.0707], ["C", 0.6667, 0.5, 0.0707], ["C", 0.8333, 0.8333, 0.0707], ["C", 0.6667, 1.0, 0.0707], ["C", 0.8333, 0.3333, 0.0707], ["C", 0.0, 0.6667, 0.0707], ["C", 0.0, 0.1667, 0.0707], ["Si", 0.1667, 0.5, 0.1133], ["Si", 0.3333, 0.8333, 0.1133], ["Si", 0.1667, 1.0, 0.1133], ["Si", 0.3333, 0.3333, 0.1133], ["Si", 0.5, 0.6667, 0.1133], ["Si", 0.5, 0.1667, 0.1133], ["Si", 0.6667, 0.5, 0.1133], ["Si", 0.8333, 0.8333, 0.1133], ["Si", 0.6667, 1.0, 0.1133], ["Si", 0.8333, 0.3333, 0.1133], ["Si", 0.0, 0.6667, 0.1133], ["Si", 0.0, 0.1667, 0.1133], ["C", 0.1667, 0.6667, 0.1275], ["C", 0.3333, 0.0, 0.1275], ["C", 0.1667, 0.1667, 0.1275], ["C", 0.3333, 0.5, 0.1275], ["C", 0.5, 0.8333, 0.1275], ["C", 0.5, 0.3333, 0.1275], ["C", 0.6667, 0.6667, 0.1275], ["C", 0.8333, 0.0, 0.1275], ["C", 0.6667, 0.1667, 0.1275], ["C", 0.8333, 0.5, 0.1275], ["C", 0.0, 0.8333, 0.1275], ["C", 0.0, 0.3333, 0.1275], ["Si", 0.1667, 0.6667, 0.17], ["Si", 0.3333, 0.0, 0.17], ["Si", 0.1667, 0.1667, 0.17], ["Si", 0.3333, 0.5, 0.17], ["Si", 0.5, 0.8333, 0.17], ["Si", 0.5, 0.3333, 0.17], ["Si", 0.6667, 0.6667, 0.17], ["Si", 0.8333, 0.0, 0.17], ["Si", 0.6667, 0.1667, 0.17], ["Si", 0.8333, 0.5, 0.17], ["Si", 0.0, 0.8333, 0.17], ["Si", 0.0, 0.3333, 0.17], ["C", 1.0, 0.5, 0.1841], ["C", 0.1667, 0.8333, 0.1841], ["C", 0.0, 0.0, 0.1841], ["C", 0.1667, 0.3333, 0.1841], ["C", 0.3333, 0.6667, 0.1841], ["C", 0.3333, 0.1667, 0.1841], ["C", 0.5, 0.5, 0.1841], ["C", 0.6667, 0.8333, 0.1841], ["C", 0.5, 1.0, 0.1841], ["C", 0.6667, 0.3333, 0.1841], ["C", 0.8333, 0.6667, 0.1841], ["C", 0.8333, 0.1667, 0.1841], ["Si", 1.0, 0.5, 0.2267], ["Si", 0.1667, 0.8333, 0.2267], ["Si", 0.0, 0.0, 0.2267], ["Si", 0.1667, 0.3333, 0.2267], ["Si", 0.3333, 0.6667, 0.2267], ["Si", 0.3333, 0.1667, 0.2267], ["Si", 0.5, 0.5, 0.2267], ["Si", 0.6667, 0.8333, 0.2267], ["Si", 0.5, 1.0, 0.2267], ["Si", 0.6667, 0.3333, 0.2267], ["Si", 0.8333, 0.6667, 0.2267], ["Si", 0.8333, 0.1667, 0.2267], ["C", 0.1667, 0.6667, 0.2409], ["C", 0.3333, 0.0, 0.2409], ["C", 0.1667, 0.1667, 0.2409], ["C", 0.3333, 0.5, 0.2409], ["C", 0.5, 0.8333, 0.2409], ["C", 0.5, 0.3333, 0.2409], ["C", 0.6667, 0.6667, 0.2409], ["C", 0.8333, 0.0, 0.2409], ["C", 0.6667, 0.1667, 0.2409], ["C", 0.8333, 0.5, 0.2409], ["C", 0.0, 0.8333, 0.2409], ["C", 0.0, 0.3333, 0.2409], ["H", 0.1667, 0.6667, 0.265], ["H", 0.3333, 0.0, 0.265], ["H", 0.1667, 0.1667, 0.265], ["H", 0.3333, 0.5, 0.265], ["H", 0.5, 0.8333, 0.265], ["H", 0.5, 0.3333, 0.265], ["H", 0.6667, 0.6667, 0.265], ["H", 0.8333, 0.0, 0.265], ["H", 0.6667, 0.1667, 0.265], ["H", 0.8333, 0.5, 0.265], ["H", 0.0, 0.8333, 0.265], ["H", 0.0, 0.3333, 0.265], ["O", 0.097, 0.3744, 0.8479], ["Zr", 0.6874, 0.3518, 0.8161], ["Zr", 0.1004, 0.2521, 0.8825], ["O", 0.294, 0.3352, 0.9039], ["Lu", 0.6422, 0.6323, 0.6807], ["Lu", 0.2835, 0.8846, 0.8744], ["O", 0.6715, 0.8448, 0.9618], ["Lu", 0.6147, 0.0804, 0.7447], ["O", 0.1661, 0.85, 0.9639], ["O", 0.782, 0.8153, 0.7663], ["O", 0.7025, 0.4885, 0.7802], ["Lu", 0.9572, 0.5988, 0.6876], ["O", 0.8795, 0.1886, 0.8951], ["O", 0.6487, 0.2212, 0.9062], ["O", 0.5343, 0.1876, 0.8426], ["O", 0.8328, 0.1802, 0.6524], ["O", 0.2369, 0.9571, 0.8362], ["O", 0.0397, 0.0564, 0.9053], ["O", 0.1518, 0.077, 0.7762], ["O", 0.6727, 0.346, 0.652], ["Lu", 0.9661, 0.1407, 0.6832], ["O", 0.321, 0.157, 0.9632], ["O", 0.6478, 0.9436, 0.9017], ["Zr", 0.7428, 0.5631, 0.8776], ["O", 0.7312, 0.551, 0.7136], ["O", 0.1459, 0.3159, 0.654], ["O", 0.3475, 0.6949, 0.6535], ["O", 0.1634, 0.3389, 0.9635], ["O", 0.8316, 0.6606, 0.6551], ["Lu", 0.8566, 0.3222, 0.9326], ["O", 0.2255, 0.8367, 0.7806], ["O", 0.4986, 0.9335, 0.8533], ["Lu", 0.4134, 0.273, 0.8669], ["O", 0.9636, 0.8023, 0.8033], ["O", 0.8366, 0.6707, 0.963], ["O", 0.1452, 0.8133, 0.6545], ["O", 0.4052, 0.6691, 0.9049], ["O", 0.137, 0.34, 0.7731], ["Lu", 0.0721, 0.6844, 0.8115], ["Zr", 0.5207, 0.8586, 0.6829], ["Zr", 0.676, 0.1236, 0.873], ["O", 0.7105, 0.0411, 0.7026], ["O", 0.8234, 0.1699, 0.7673], ["Zr", 0.6913, 0.2184, 0.6804], ["O", 0.0211, 0.5036, 0.6538], ["O", 0.6681, 0.8279, 0.655], ["O", 0.1729, 0.6811, 0.8528], ["O", 0.4737, 0.6689, 0.7023], ["O", 0.4928, 0.0087, 0.9629], ["O", 0.563, 0.2046, 0.7807], ["Lu", 0.2512, 0.5056, 0.6829], ["O", 0.4093, 0.3638, 0.7388], ["O", 0.8088, 0.2789, 0.8397], ["Lu", 0.5115, 0.2863, 0.9356], ["O", 0.1148, 0.8308, 0.9065], ["O", 0.4233, 0.9201, 0.714], ["Lu", 0.4969, 0.8424, 0.9393], ["O", 0.2056, 0.2015, 0.85], ["Lu", 0.4207, 0.0006, 0.8074], ["Lu", 0.1736, 0.9842, 0.6816], ["O", 0.1404, 0.5745, 0.7153], ["Lu", 0.7258, 0.9422, 0.7919], ["Zr", 0.6038, 0.3899, 0.7411], ["Lu", 0.5615, 0.7678, 0.8689], ["Lu", 0.7363, 0.6676, 0.8064], ["O", 0.984, 0.4826, 0.7871], ["Lu", 0.9996, 0.8782, 0.7538], ["O", 0.5658, 0.2162, 0.7162], ["O", 0.8645, 0.5557, 0.8399], ["Lu", 0.846, 0.0017, 0.9301], ["O", 0.6234, 0.7668, 0.8229], ["O", 0.083, 0.7967, 0.7186], ["O", 0.7456, 0.7439, 0.881], ["O", 0.3325, 0.6577, 0.9635], ["O", 0.6904, 0.3363, 0.9633], ["O", 0.8509, 0.3675, 0.7072], ["O", 0.4719, 0.4739, 0.9603], ["Zr", 0.1983, 0.2385, 0.7458], ["O", 0.5249, 0.0175, 0.6536], ["Zr", 0.2967, 0.484, 0.9328], ["Lu", 0.0109, 0.4878, 0.8692], ["O", 0.878, 0.516, 0.9038], ["Lu", 0.9932, 0.3868, 0.7436], ["Zr", 0.1715, 0.0125, 0.9314], ["Lu", 0.9979, 0.667, 0.9397], ["O", 0.475, 0.4902, 0.6542], ["O", 0.8377, 0.1557, 0.9622], ["O", 0.1029, 0.4332, 0.909], ["O", 0.0037, 0.9961, 0.9626], ["O", 0.9071, 0.0636, 0.8215], ["O", 0.998, 0.4968, 0.9639], ["Lu", 0.0853, 0.0226, 0.8213], ["O", 0.5672, 0.4282, 0.8987], ["O", 0.0081, 0.0014, 0.655], ["O", 0.5967, 0.4619, 0.8389], ["O", 0.3254, 0.1494, 0.6549], ["Lu", 0.2543, 0.7693, 0.7388], ["O", 0.3505, 0.1013, 0.9026], ["Lu", 0.9793, 0.2833, 0.8083], ["O", 0.0681, 0.0503, 0.7179], ["O", 0.1085, 0.3118, 0.7133], ["O", 0.5228, 0.9203, 0.7779]]}, "definitions": "The barrier for holes is the channel's valence edge less the insulator's, and that for electrons is the insulator's conduction edge less the channel's. By our own rule, the glass's valence edge passes over one filled level for every 20 anions, which in oxides usually puts it 0.2 to 0.7 eV under the highest, and with nitrogen can put it further. Its conduction edge passes over up to as many empty levels that are spread over fewer than ten atoms.", "run_times": ["r²SCAN and HSE06 on the channel's crystal (8 atoms): 8 s on 16 vCPUs (Intel Xeon).", "melt, quench and vibrations of the glass with PET-MAD, 6 runs (98 atoms): 1,719 to 1,880 s each on 4 vCPUs (AMD EPYC).", "r²SCAN relaxation of the glass in the DFT code, 6 runs (98 atoms): 248 to 1,108 s each on 16 vCPUs (AMD EPYC, Intel Xeon).", "levels of the glass in the DFT code, once with HSE06 and twice with dielectric-dependent PBE0, 6 runs (98 atoms): 368 to 1,515 s each on 16 vCPUs (AMD EPYC, Intel Xeon).", "melt and quench of the insulator on the channel with PET-MAD, 10 runs (270 atoms): 746 to 1,588 s each on 16 vCPUs (AMD EPYC, Intel Xeon).", "r²SCAN relaxation of the stack in the DFT code, 10 runs (366 atoms): 353 to 1,297 s each on 16 vCPUs (Intel Xeon)."]}